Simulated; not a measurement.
{"formula": "CaBiRuO6", "space_group": "P-31c", "property": "refractive index and optical absorption", "method": {"name": "r²SCAN by independent particles, moved to HSE06's gap, without excitons, local fields, phonons or spin–orbit coupling", "program": "dft", "known_error": "We have no test on magnets, and in our tests on 54 other crystals with direct gaps over 1.2 eV, it missed the refractive index measured below the gap by 3% on average."}, "notes": ["Spin–orbit coupling, which is left out, may change the gap and this spectrum.", "The onsets share the error of HSE06's gap. In our one test on a magnet of a 4d or 5d metal HSE06's gap was about 2 eV wider than the measured one, and in 44 magnetic insulators of 3d metals it missed by 0.7 eV on average.", "The remaining notes are on the crystal's structure and ground state.", "The magnetic orders were compared without spin–orbit coupling, which is strong on Ru, and can change which is lowest.", "r²SCAN can choose the wrong magnetic order, or give one to a crystal that really has none."], "caution": "Some of these results are doubtful; see the notes after them.", "values": {"refractive_index_at_long_wavelengths": 2.48, "electronic_permittivity": 6.14, "refractive_index_at_589_nm": 2.97, "refractive_index_at_589_nm_by_polarisation": {"across c": 3.23, "along c": 2.38}, "birefringence_at_long_wavelengths": 0.518, "birefringence_at_589_nm": 1.068, "abbe_number": null, "onset_of_direct_absorption_at_1_per_μm_eV": 2.22, "onset_above_band_gap_eV": 0.19, "onset_of_direct_absorption_at_10_per_μm_eV": 2.36, "direct_absorption_at_589_nm_per_μm": 0, "efficiency_of_an_ideal_solar_cell_0.5_μm_thick_by_direct_absorption_percent": 16.7}, "structure": {"cell": {"a": 5.375, "c": 9.853}, "sites": [["Ca", "2b", 0, 0, 0], ["Bi", "2c", "1/3", "2/3", 0.25], ["Ru", "2d", "2/3", "1/3", 0.25], ["O", "12i", 0.0256, 0.3763, 0.6392]], "relaxed_in": "r²SCAN", "starting_structure": "a calculated one from the Alexandria database"}, "ground_state": {"method": "r²SCAN", "program": "dft", "energy_above_hull_meV_per_atom": 30, "magnetic_order": "antiferromagnetic"}, "notes_on_the_results": {"notes": ["Every transition is moved up by 1.23 eV, which makes the least direct gap 2.14 eV, as in HSE06. The band gap in HSE06 is 2.03 eV, and without phonons nothing is absorbed between the two.", "The transition across r²SCAN's least direct gap is forbidden or nearly so: its Kane energy 2|p|²/m is under 0.01 eV. The first transition at that point whose mean Kane energy is 1 eV or more lies 2.32 eV higher.", "Some polarisation reaches 1 per μm at 2.20 eV, and at 2.29 eV all of them do, a spread of 0.09 eV. By axis, it is first reached at 2.21 eV across c and 2.27 eV along c.", "Up to 9 eV, the mean ε₂, smoothed, has peaks of 7.6 at 2.7 eV, 5.0 at 4.4 eV, 4.5 at 6.4 eV and 6.1 at 7.9 eV.", "The mean index rises by 0.7242 from 656 to 486 nm, for an Abbe number of 2.7, which doesn't count, since the crystal absorbs at or near those wavelengths.", "Sunlight (AM1.5G) offers 14.0 mA/cm² above the band gap of 2.03 eV, of which a film 500 nm thick on a mirror, with no reflection at its front, absorbs 10.5 by direct transitions. With only the radiative loss of a perfect absorber with that gap, a film's efficiency would be 16.7%. That is as uncertain as the absorption near the edge.", "The shift exceeds the gap that it corrects, so the strength of the absorption near the edge is uncertain. Where that absorption is strong, the index is uncertain too, even at long wavelengths. In a magnet one shift for all transitions is crude, and those within an ion's own shell, which colour many such crystals, are missing. Its magnetic order, with its orbitals, has less symmetry than the given structure, and so adds to any difference between polarisations. Domains, or warmth, would average that part out. With Bi, spin–orbit coupling could lower the edge by anything from almost nothing to about 1.2 eV, depending on which states form it. If p, d or f levels of Bi form a band edge, spin–orbit coupling mixes them, which can brighten a weak or forbidden transition, though not one that parity forbids, and can shrink the spread between polarisations.", "The order of its spins splits polarisations that the given structure makes alike, so the spread of the onsets is unsure, and the birefringence may owe something to that order.", "The remaining notes are on the crystal's structure and ground state.", "A non-collinear magnetic order, of which none was calculated, is likely to be lower.", "Without a U, the gap in r²SCAN of a compound with moments on an open d shell can be several times too narrow."]}, "run_times": {"this_property": ["HSE06 single point with band energies (36 atoms, 16 k-points, bands at 6 k-points, spin-polarised): 2.1 min on 16 vCPUs (AMD EPYC).", "r²SCAN single point with independent-particle optics, 2 runs (36 atoms, 90 k-points, spin-polarised): 62 s (1 k-point for the optics, 86 empty bands) and 34 min (146 empty bands) on 16 vCPUs (AMD EPYC).", "Together these used 10 vCPU-hours."]}}